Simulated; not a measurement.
{"formula": "V6SnSi", "space_group": "Pm-3", "property": "magnetic ground state among collinear orders", "method": {"name": "r²SCAN", "program": "dft", "known_error": "On metals of V to Ni other than oxides and halides in our tests, it told rightly whether a magnet has a net moment or is an antiferromagnet in 82 of 96, made strong magnets' net moments 14% too large on average, and gave moments to 13 of 22 that have no magnetic order. Its competing phases and elements may have used any of our builds. Put on one zero, their energies agreed within 0.13 meV per atom in nine of ten, but about one magnetic run in fifty ended in another state."}, "notes": ["The moments are spins alone, and a site's is that within a sphere whose radius is about 0.4 of its atom's shortest bond.", "The values with spin–orbit coupling rest on a further run, with no atom moved and the spins started along c. All the others leave it out.", "Moments that are too large can reverse the polarisation's sign, as they do in iron.", "In our tests r²SCAN made most magnetic metals' net moments too large, a few by over half. A weak moment can be several times too large, and even a large one may not be real."], "caution": "Some of these results are doubtful; see the notes after them.", "values": {"magnetic_order": "ferromagnetic", "kind_of_order_is_decided_in_this_method": false, "net_moment_μB_per_formula_unit": 1.39, "magnetisation_T": 0.15, "site_moments_μB": {"V": 0.17}, "spin_polarisation_at_fermi_level_percent": -46, "with_spin_orbit": {"sizes_of_spin_moments_μB": {"V": 0.17}, "net_spin_moment_μB_per_formula_unit": 1.39}, "without_it_on_the_same_k_points": {"sizes_of_spin_moments_μB": {"V": 0.17}, "net_spin_moment_μB_per_formula_unit": 1.39}, "list_of_orders": [{"order": "parallel spins", "energy_meV_per_magnetic_atom": 0}, {"order": "spins opposed in all of the V–V pairs at 2.24 Å (0.4 μB on only 1/3 of the V)", "energy_meV_per_magnetic_atom": 4.0}, {"order": "no moments", "energy_meV_per_magnetic_atom": 4.7}]}, "structure": {"cell": {"a": 4.81}, "sites": [["V", "6f", 0.2668, 0, 0.5], ["Sn", "1a", 0, 0, 0], ["Si", "1b", 0.5, 0.5, 0.5]], "relaxed_in": "r²SCAN", "starting_structure": "a calculated one from the Materials Project"}, "ground_state": {"method": "r²SCAN", "program": "dft", "energy_above_hull_meV_per_atom": 48}, "notes_on_the_results": {"notes": ["By their coarse meshes of k-points, the list's energies can be several meV off.", "The polarisation is averaged over about 0.1 eV, and is negative since it favours the minority spin.", "The magnetic order is undecided, since the lowest states are too close to rank with confidence. The values are for one of them. DFT often gives a metal weak moments that the real one lacks, so this one's may not be real.", "This is the lowest state found from ten collinear starts. The list's distances and energies, per V, are from rougher runs with fewer k-points, on the structure relaxed from parallel spins."]}}